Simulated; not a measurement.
{"defect": "a dangling bond on Ge, backed by two Ge and one Si", "passivant": "H", "place": "0.5 Å into the Si₀.₂₅Ge₀.₇₅ from interface 2, relaxed Si₀.₂₅Ge₀.₇₅(001) under SiO₂", "stack": "SiO₂ on relaxed Si₀.₂₅Ge₀.₇₅(001)", "series": ["one dangling bond's passivants (at H109, a dangling bond on Ge, backed by two Ge and one Si) in a stack of SiO₂ on relaxed Si₀.₂₅Ge₀.₇₅(001), by the passivant", "H on the dangling bonds in a stack of SiO₂ on relaxed Si₀.₂₅Ge₀.₇₅(001)", "H, at the dangling bond that H109 leaves in a stack of SiO₂ on relaxed Si₀.₇₅Ge₀.₂₅(001), and in stacks of the same bonding, by the channel's share of Ge"], "model": "The clean cell has 212 atoms and is 11.2 × 11.2 Å in the plane. It repeats 18 Å of Si₀.₂₅Ge₀.₇₅ and 12 Å of amorphous SiO₂, with no vacuum. In the plane the Si₀.₂₅Ge₀.₇₅ has r²SCAN's lattice constant (a = 5.611 Å). The alloy is ordered, but its atoms that bond to the film's anions are all Si, and those that bear H are Ge. Its band edges are those of a 16-atom cell of another order, which in r²SCAN lay within 0.06 eV (about 10% of the gap) of the mean of six random 64-atom ones. The film is one small, fully bonded network of about 2.2 g/cm³, which stands in for the glass. The channel's atoms with one, two and three bonds to O number 5, 2 and 1 at interface 1, and 4, 3 and 2 at interface 2. The cell has the bonds of a model of SiO₂ on relaxed Si₀.₅Ge₀.₅(001). That is one of 48 networks that were annealed by switching bonds under a model of springs, with four H atoms on chosen sorts of site. The learned potential PET-MAD relaxed the lowest, and r²SCAN chose among eight for a low energy, a clean gap, a small field in the channel and a usual density. The cell was aged until 47 anneals and pushes with PET-MAD proposed nothing that r²SCAN put 0.01 eV lower. r²SCAN then relaxed its atoms and its period. A real interface has many local structures, and this is only one. The alloy's order has two planes of pure Ge and two of half Ge in turn, which a trend with depth will follow.", "method": "Plane-wave PAW DFT in our DFT code, with waves that fade out about a cutoff of 510 eV and end at 561, the one k-point (¼, ¼, ¼) and 0.01 eV of Gaussian smearing. The meta-GGA r²SCAN and the screened hybrid HSE06 each relaxed all the atoms, at a fixed lattice. The learned potential PET-MAD, which knows no charge, relaxed 10 starts of the bare defect and 12 with the passivant, and proposed their forms. Rough neutral single points, and then the relaxed states' orbitals, suggested which charges could be stable with the Fermi level between about -1.6 and 2.5 eV on HSE06's scale below. No charge past ±4 was tried, nor past ±2 in a cell that differs from the clean one only by an O atom or an added H. r²SCAN relaxed the likeliest forms, and any that were built by rule, with the charge +1, 0 or −1 when bare and 0 with the passivant. In each charge that the passivated one held, it also relaxed any new form among the lowest two that another learned potential found from those forms and 32 or more distortions. HSE06 relaxed the lowest of them, and further starts. Each charge's lowest state was then solved again with a free spin and a search for lower electronic states. A charge counts only if it stays at the defect, and its periodic images are removed by this study's own solution of Komsa and Pasquarello's model for layered dielectrics. The single points are only of the charges that HSE06 holds. So small a cell can't show a shallow level. A layer's band edges are calculated apart, in the same functional on a k-mesh, and lined up by the potential at its inner atoms. They are the bulk material's, and lack a thin layer's confinement, though a monolayer's are those of the lone sheet. A crystal's have r²SCAN's shift from spin–orbit coupling, which nothing else has, and a glass's lie in the tails of its bands. No energy has vibrations or temperature.", "known_errors": "Against 10 measured activation energies of H₂'s reaction with dangling bonds and of the H's loss, with zero-point terms, HSE06 was 0.35 eV off on average (16% of their size). That missed our marks, but beat predicting no change between like cases. The others' mean misses were: HISS 0.36 eV (17%), r²SCAN 0.39 eV (18%). At the Si and Ge of a channel, its barriers counted from H₂ in the gas were on average 0.33 eV too low (21%), and its energies to free an H atom 0.48 eV too high (18%). Some of the measured barriers count from H₂ dissolved in the oxide, which could move that first error by 0.1 eV (6%) either way. Those are all in Si, SiGe, SiC or SiO₂, and no other material's, passivant's or step's energy was checked. r²SCAN's anharmonic X–H stretches were on average 2.6% from 12 measured ones, some of them on free surfaces. That failed our check, as it did no better between like cases than predicting no change. Against 10 measured levels of dangling bonds at Si and SiC under SiO₂, HSE06 was 0.58 eV off on average (28% of the gap). That failed our check, as it did no better between like cases than predicting no change. On Si its +1/0 levels were on average 0.31 eV too low (28%), and its 0/−1 levels 0.13 eV too high (12%). On SiC those of a C adatom over a second-layer C, which may not be the measured centre, were 2.01 eV too high (62%). Against 46 measured levels of main-group defects in bulk crystals, placed in the middle of such stacks' channels, HSE06 gave a value for 43, and was 0.13 eV off on average (7% of the gap). That missed our marks, but beat predicting no change between like cases. Against 24 measured levels of transition metals placed likewise, HSE06 was 0.18 eV off on average (13% of the gap). That passed our check. Against 9 measured levels in insulators, which are less surely assigned, HSE06 gave a value for 7, and was 0.54 eV off on average (8% of the insulator's calculated gap), mostly too low. That missed our marks, but beat predicting no change between like cases. Against 36 measured valence offsets at insulators, HSE06 was 0.73 eV off on average (36% of their size), mostly too low. That missed our marks, but beat predicting no change between like cases. HSE06's isotropic hyperfine couplings were a median of 22% from 9 measured ones. That missed our marks, but beat predicting no change between like cases. This stack's HSE06 barrier for electrons from Si₀.₂₅Ge₀.₇₅ into amorphous SiO₂, as a mean over its interfaces, is 0.81 eV (26%) under one laboratory's measurement. A 4×4 k-mesh moved r²SCAN's formation energies of seven defects by up to 0.03 eV (about 1%) in a stack on Si that is 12 Å wide, and a Si vacancy's by 0.18 eV (about 5%) in one of 11 Å. The search for forms had one round unless the method says two, and it can miss a lower one, above all in a glass. After one round, a harder search put some charge over 0.1 eV lower in r²SCAN in 18 of 70 random defects, by 0.55 eV on average (19% of those formation energies) and up to 1.3. After two, a third round did so in 8 of 50 others, by 0.47 eV on average (23% of those formation energies) and up to 1.0. A state with fewer than two unpaired electrons had our DFT code's light search for lower electronic states, and its standard one lowered none of 180 such states. In 139 defects, VASP's r²SCAN levels on the same structures differed by 0.02 eV on average (0.8% of the first layer's HSE06 gap). In 73 cases drawn at random, a wider search from another seed found a passivated form over 0.1 eV lower in r²SCAN for 21, by up to 3.44 eV (74% of its binding energy). In 69 cases, VASP's r²SCAN binding energy on the same structures differed by 0.03 eV on average (0.5%).", "notes": ["The passivated site is the clean stack's own, which was built round this H.", "In each charge the search preferred forms in which the passivant stays as a cap on that atom. One with other bonds can be lower.", "The lone interstitial: In HSE06's charge +1 it brings the new bonds Ge56–H213 and Si64–H213. In HSE06's charge −1 it brings the new bond Si68–H213.", "Bare: At a level outside the gap of Si₀.₂₅Ge₀.₇₅, one of the two charges would in time give its carrier to those bands. It stays at the defect here, since this thin cell's gap is wider or its own atoms hold it.", "With the passivant: No other charge was run, as no form had an orbital at the defect that could take one in that range. This cell can't show a shallow level."], "conventions": "Edges, levels and orbitals count from each functional's own valence edge of Si₀.₂₅Ge₀.₇₅, where that layer comes nearest to the bare defect, though a lone interstitial inside that layer counts from the edge at its own place. A built-in field makes that edge vary with depth, which moves any energy that changes the charge. A binding energy is what it takes to remove the passivant, and a reaction energy is negative where passivation gives energy off. An energy at an edge or at mid-gap has the Fermi level there in Si₀.₂₅Ge₀.₇₅, and each defect in its lowest held charge. Atoms keep their numbers in the clean stack, added ones follow those, and z runs across the layers. Each near atom is at its periodic image nearest the defect, so a bond may cross the cell's edge. An IAO charge is an atom's charge in our DFT code's intrinsic atomic orbitals.", "band_edges_eV": {"HSE06": {"Si₀.₂₅Ge₀.₇₅": {"valence": 0.0, "conduction": 0.83}, "amorphous SiO₂": {"valence": -4.38, "conduction": 3.09}}, "HISS": {"Si₀.₂₅Ge₀.₇₅": {"valence": 0.0, "conduction": 1.11}, "amorphous SiO₂": {"valence": -4.92, "conduction": 3.62}}, "TASK": {"Si₀.₂₅Ge₀.₇₅": {"valence": 0.0, "conduction": 0.82}, "amorphous SiO₂": {"valence": -4.14, "conduction": 4.36}}, "r²SCAN": {"Si₀.₂₅Ge₀.₇₅": {"valence": 0.0, "conduction": 0.48}, "amorphous SiO₂": {"valence": -3.74, "conduction": 2.62}}, "G₀W₀ from HSE06, in the bulk crystal, on HSE06's scale, with no like correction to the defect's levels": {"known_error": "G₀W₀'s edges aren't shown to be better than the hybrids'. It has no vertex terms or vibrations, its gap of Si is 1.41 eV, or 26% over the 1.12 measured at room temperature, and a start from r²SCAN made seven crystals' gaps 6 to 15% narrower.", "Si₀.₂₅Ge₀.₇₅": {"valence": -0.53, "conduction": 0.48}}}, "binding_energy_eV": {"against a free H atom": {"with both in charge 0": {"HSE06": 3.27, "HISS": 3.35, "r²SCAN": 3.3}, "at the valence edge": {"HSE06": 3.27, "HISS": 3.35, "r²SCAN": 3.1}, "at mid-gap": {"HSE06": 2.87, "HISS": 3.1, "r²SCAN": 2.86}, "at the conduction edge": {"HSE06": 2.45, "HISS": 2.54, "r²SCAN": 2.62}}, "against interstitial H, as found at one place 8.6 Å into the Si₀.₂₅Ge₀.₇₅": {"at the valence edge, where HSE06 gives that the charge +1": {"HSE06": 2.15, "r²SCAN": 2.05}, "at mid-gap, where HSE06 gives that the charge −1": {"HSE06": 2.03, "r²SCAN": 1.91}, "at the conduction edge, where HSE06 gives that the charge −1": {"HSE06": 1.2, "r²SCAN": 1.44}}}, "reaction_energy_at_mid-gap_eV": {"exchanging atoms with H₂ molecules": {"HSE06": -0.6, "HISS": -0.84, "r²SCAN": -0.53}}, "effect on the gap of Si₀.₂₅Ge₀.₇₅": {"bare, it has a deep level in the gap; with the passivant, it is neutral across the gap": ["HSE06", "HISS"], "bare, it has the charge −1 across the gap, as a fixed charge or an ionised acceptor; with the passivant, it is neutral across the gap": ["r²SCAN"]}, "lowest_held_charges_as_the_Fermi_level_rises_through_that_gap": {"bare": {"HSE06": ["0", "−1"], "HISS": ["0", "−1"], "TASK": ["−1"], "r²SCAN": ["−1"]}, "passivated": {"HSE06": ["0"], "HISS": ["0"], "r²SCAN": ["0"]}}, "charge_transition_levels_eV": {"bare": {"+1/0": {"HSE06": -0.54, "HISS": -0.44, "TASK": -0.92, "r²SCAN": -0.72}, "0/−1": {"HSE06": 0.01, "HISS": 0.3, "TASK": -0.16, "r²SCAN": -0.2}}, "passivated": "No deep level was found."}, "agreement_of_the_functionals": {"spread_of_the_binding_energy_at_mid-gap": "0.24 eV, or 8% of HSE06's binding energy", "all_give_the_reaction_with_the_elements_one_sign": true, "all_give_one_effect_on_the_gap": false}, "bare_at_mid-gap_in_HSE06": [{"charge": "−1", "net_spin_moment_mu_B": 0, "atoms": [{"atom": "Ge3", "bonds_angstrom": {"Si108": 2.399, "Ge12": 2.517, "Ge11": 2.541}, "bond_angles_degrees": [87.2, 96.8, 100.3], "iao_charge": -0.26, "iao_charge_in_the_clean_stack": -0.01}], "largest_move_of_a_host_atom_angstrom": {"within 5 Å": 0.47, "beyond": 0.1}, "localised_orbitals": [{"eV": -0.39, "spin": "both", "filling": 1.0, "share_on_the_near_atoms": 0.49, "largest_shares": {"Ge3": 0.27, "Ge12": 0.07, "Ge17": 0.05}}], "included_correction_for_periodic_images_eV": 0.05}], "passivated_in_HSE06": [{"charge": "0", "net_spin_moment_mu_B": 0, "atoms": [{"atom": "Ge3", "bonds_angstrom": {"H109": 1.528, "Si108": 2.34, "Ge12": 2.456, "Ge11": 2.476}, "bond_angles_degrees": [98.6, 107.3, 107.7, 107.7, 115.6, 118.9], "iao_charge": -0.01, "iao_charge_in_the_clean_stack": -0.01}, {"atom": "H109", "bonds_angstrom": {"Ge3": 1.528}, "iao_charge": -0.04, "iao_charge_in_the_clean_stack": -0.04}], "distances_across_the_defect_angstrom": {"Ge3–H109": 1.53}, "largest_move_of_a_host_atom_angstrom": {"within 5 Å": 0.0, "beyond": 0.0}, "included_correction_for_periodic_images_eV": 0.0, "near_atoms_angstrom": {"H109": [0.5, 0.51, -0.27], "Ge3": [-0.5, -0.51, 0.27], "Ge12": [0.74, -2.11, 1.66], "Si108": [-2.07, -1.44, -1.2], "Ge11": [-2.07, 0.71, 1.75], "O200": [-1.6, 1.71, -2.04], "O111": [3.21, 1.37, 0.24], "O110": [1.41, 3.19, 0.23], "O172": [-3.11, -0.37, -1.84], "O163": [-2.83, -2.36, -0.1], "Ge19": [-0.59, 2.1, 3.1], "Ge20": [2.13, -0.66, 3.07], "O211": [-1.66, -2.43, -2.42], "O177": [0.66, 1.91, -3.33], "Si15": [3.71, 0.44, 1.5], "Si4": [2.86, 2.81, -0.42], "Si10": [0.59, 3.67, 1.6], "Si122": [-0.82, 2.5, -3.21], "O191": [2.8, 2.64, -2.06]}}], "hydrogen's_vibrations_in_r²SCAN": {"charge": "0", "stretches_with_only_that_bond's_atoms_moving_per_cm": [{"bond": "Ge3–H109", "length_angstrom": 1.528, "with_H": {"harmonic": 2117, "anharmonic_fundamental": 2054}, "with_D": {"harmonic": 1508, "anharmonic_fundamental": 1476}}], "harmonic_modes_of_its_H_with_all_other_atoms_held_per_cm": [551, 615, 2104], "their_zero_point_energy_eV": {"H": 0.203, "D": 0.143}}, "higher_forms_with_the_passivant": {"charge 0": {"r²SCAN": [{"eV_higher": 0.6, "net_spin_moment_mu_B": 0, "new_bonds_angstrom": {"Si4–Si15": 2.47, "Si7–O111": 1.63}, "broken_bonds_angstrom": {"Si4–O111": 3.08, "Si7–Si15": 3.01}}]}}, "run_times": ["r²SCAN relaxation in our DFT code, 43 runs (211 to 213 atoms): 55 to 1,174 s each on 16 vCPUs (AMD EPYC, AMD EPYC 9755, Intel Xeon, Intel Xeon 6975P-C, Intel Xeon Platinum 8488C).", "search of the defect's forms with the learned potential PET-MAD, 4 runs (211 to 213 atoms): 161 to 252 s each on 16 vCPUs (AMD EPYC, Intel Xeon).", "r²SCAN single point with a search for lower states in our DFT code, 8 runs (211 to 213 atoms): 139 to 776 s each on 16 vCPUs (AMD EPYC, Intel Xeon).", "r²SCAN rough single points on the proposed forms in our DFT code, 10 runs (211 to 213 atoms): 39 to 217 s each on 16 vCPUs (AMD EPYC, AMD EPYC 9R45, Intel Xeon, Intel Xeon 6975P-C).", "HSE06 relaxation in our DFT code, 4 runs (212 to 213 atoms): 267 to 476 s each on 16 vCPUs (AMD EPYC, Intel Xeon).", "HSE06 single point with a search for lower states in our DFT code, 5 runs (211 to 212 atoms): 36 to 41 s each on one H200.", "HSE06 relaxation in our DFT code, 4 runs (211 to 212 atoms): 15 to 26 s each on one H200.", "HISS single point with a search for lower states in our DFT code, 2 runs (211 atoms): 52 to 66 s each on one H200.", "HISS single point with a search for lower states in our DFT code, 3 runs (211 to 212 atoms): 58 to 64 s each on one H100.", "TASK single point with a search for lower states in our DFT code, 4 runs (211 to 212 atoms): 135 to 257 s each on 16 vCPUs (AMD EPYC).", "relaxations with a learned potential, and not DFT, 7 runs (212 to 213 atoms): 3 to 12 s each on one shared H100.", "r²SCAN displacements of hydrogen in our DFT code (212 atoms): 433 s on 16 vCPUs (AMD EPYC).", "HSE06 relaxation in our DFT code, 3 runs (213 atoms): 522 to 604 s each on 32 vCPUs (Intel Xeon).", "HSE06 single point with a search for lower states in our DFT code, 3 runs (213 atoms): 597 to 762 s each on 32 vCPUs (AMD EPYC, Intel Xeon)."]}